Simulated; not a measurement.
{"formula": "BaFe2Ga9", "space_group": "P6/mmm", "property": "altermagnetism and spin splitting", "method": {"name": "r²SCAN", "program": "dft", "known_error": "Its classing of a given order agreed with a second analysis for all 137 antiferromagnets in our tests, so it is as sure as the calculated order and structure."}, "notes": ["The remaining notes are on the crystal's structure and ground state.", "r²SCAN puts the magnetic metals Cr, Fe and Co too low in energy beside many of their compounds, so one that has been made can seem unstable, most of all where that element is among its competing phases.", "r²SCAN can give a metal moments that are too large, or that the real one lacks, and can choose the wrong order."], "caution": "The crystal's structure or ground state is in some doubt; see the notes after the results.", "structure": {"cell": {"a": 8.011, "c": 3.833}, "sites": [["Ba", "1a", 0, 0, 0], ["Fe", "2c", "1/3", "2/3", 0], ["Ga", "3f", 0.5, 0, 0], ["Ga", "6m", 0.2089, 0.4178, 0.5]], "relaxed_in": "r²SCAN", "starting_structure": "a calculated one, made by putting other elements into a structure from the Materials Project or the Crystallography Open Database and relaxing it with the learned potential PET-OMat"}, "values": {"is_altermagnet": false, "largest_spin_moment_within_a_sphere_μB": 1.38}, "ground_state": {"method": "r²SCAN", "program": "dft", "energy_above_hull_meV_per_atom": 48, "magnetic_order": "antiferromagnetic"}, "notes_on_the_results": {"notes": ["In the calculated order, spins are parallel out to 3.83 Å, and opposed in all of the Fe–Fe pairs at 4.62 Å and in all at 6.01 Å. The real crystal's pattern can be another.", "It isn't an altermagnet, since an inversion takes one spin's atoms to the other's, which makes the two spins' bands the same at every k-point. None of the orders that were searched is one.", "The remaining notes are on the crystal's structure and ground state.", "Against the structure on which the magnetic orders were first compared, the lowest one's relaxation strains the crystal by up to 3.2% and shifts atoms by up to 0.05 Å."]}}